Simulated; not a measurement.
{"formula": "Nb(PF6)F4", "space_group": "P-1", "property": "spin–orbit splittings at the band edges", "method": {"name": "r²SCAN with spin–orbit coupling", "program": "dft", "known_error": "In our tests on 11 semiconductors with no atom heavier than tellurium, r²SCAN's split-off energies were typically 5% under the measured ones (in Carrier and Wei, arXiv:cond-mat/0403409), while its gaps are usually too narrow, and its spin splittings have had only one test against measurement (Sakano et al., arXiv:1205.3005)."}, "notes": ["The bands, and so the gap, were made self-consistent with spin–orbit coupling, with no atom moved.", "The crystal has an inversion, which with time reversal keeps every level twofold, so no band's spins are split.", "Coordinates of k are in the reciprocal axes of the conventional cell.", "The remaining notes are on the crystal's structure and ground state.", "The gap of a halide in r²SCAN+rVV10 is typically 25 to 35% too narrow, by our tests."], "structure": {"cell": {"a": 5.52, "b": 6.625, "c": 9.214, "alpha": 88.96, "beta": 72.94, "gamma": 78.21}, "sites": [["Nb", "2i", 0.1689, 0.3632, 0.2269], ["P", "2i", 0.4627, 0.262, 0.6919], ["F", "2i", 0.0071, 0.2097, 0.1401], ["F", "2i", 0.0943, 0.2792, 0.4233], ["F", "2i", 0.1592, 0.5963, 0.1163], ["F", "2i", 0.2233, 0.4571, 0.6622], ["F", "2i", 0.276, 0.1082, 0.7177], ["F", "2i", 0.3005, 0.8961, 0.2817], ["F", "2i", 0.3547, 0.549, 0.3383], ["F", "2i", 0.3609, 0.3424, 0.8651], ["F", "2i", 0.4393, 0.7795, 0.4849], ["F", "2i", 0.499, 0.2262, 0.1365]], "relaxed_in": "r²SCAN+rVV10", "starting_structure": "a guess, made by putting other elements into another crystal's structure, and relaxing or resizing it with learned potentials"}, "values": {"r²SCAN_gap_without_the_coupling_eV": 5.18, "r²SCAN_gap_with_the_coupling_eV": 5.18, "valence_top_at": "Γ", "conduction_bottom_at": "zone-boundary point k = (0, 0, 0.5)", "valence_spin_splitting_meV": 0, "valence_spin_splitting_coefficient_α_eV_Å": 0, "conduction_spin_splitting_meV": 0, "conduction_spin_splitting_coefficient_α_eV_Å": 0}, "ground_state": {"method": "r²SCAN+rVV10", "program": "dft", "energy_above_hull_meV_per_atom": 36, "magnetic_order": "none"}, "notes_on_the_results": {"notes": ["Without the coupling, neither edge is a threefold level that lies clear of the other bands, so no split-off energy is given."]}, "run_times": {"this_property": ["r²SCAN single point (24 atoms, 32 k-points): 14 s on 4 vCPUs (AMD EPYC).", "r²SCAN single point (24 atoms, 140 k-points): 15 s on 16 vCPUs (AMD EPYC).", "r²SCAN single point with band energies, 2 runs (24 atoms, 32 k-points): 9 s (bands at 14 k-points) and 13 s (bands at 128 k-points) on 16 vCPUs.", "r²SCAN+SOC single point with band energies (24 atoms, 32 k-points, with a search for the band edges over many further k-points): 22 s on 16 vCPUs (AMD EPYC).", "Together these used 17 vCPU-minutes."]}}